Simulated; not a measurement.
{"formula": "BaTiO3", "space_group": "P4mm", "property": "point defect", "of": {"defect": "F on O's site", "site": ["O", "1b", 0.5, 0.5, 0.0391]}, "method": {"name": "HSE06 supercell at one k-point, with the atoms relaxed from where r²SCAN left them after a search in PBEsol, and corrected for its size, with r²SCAN's changes of energy in a larger supercell of 130 atoms", "program": "VASP 6.6.1, with our DFT code for the band gap and the permittivities, and pydefect 0.10.1 for the correction", "known_error": "Twenty donors' levels were 0.13 eV from measured ones on average, but the eight deeper than 0.1 eV were 0.3 off and the worst 1.2; those tests had no larger supercell and no relaxation in the hybrid."}, "notes": ["Only the nearest neighbours are listed, so longer bonds may be left out. An element's sites are numbered in the order in which the structure lists them.", "In such a compound of Ti, HSE06's gap may be too wide as well as too narrow, and the levels' depths err with it.", "The remaining notes are on the crystal's structure and ground state.", "The gap in r²SCAN is typically 20 to 30% too narrow, by our tests."], "caution": "Some of these results are doubtful; see the notes after them.", "structure": {"cell": {"a": 3.972, "c": 4.113}, "sites": [["Ba", "1a", 0, 0, 0], ["Ti", "1b", 0.5, 0.5, 0.4819], ["O", "1b", 0.5, 0.5, 0.0391], ["O", "2c", 0.5, 0, 0.5222]], "relaxed_in": "r²SCAN", "starting_structure": "a measured one from the Crystallography Open Database"}, "values": {"host_band_gap_eV": 3.35, "stable_charges": [1, 0], "further_charges_may_be_stable": true, "transition_levels": [{"charges": "+1/0", "above_valence_band_eV": 3.01, "below_conduction_band_eV": 0.34}], "capture_of_a_carrier": {"charge_before": 0, "captures": "hole", "zero_phonon_line_eV": 3.01, "relaxation_energy_eV": 0.71, "mean_phonon_energy_meV": 85, "huang_rhys_factor": 8.4, "classical_barrier_to_nonradiative_capture_eV": 1.87, "emission_peak_if_radiative_eV": 2.3, "emission_width_at_300_K_eV": 0.6}}, "ground_state": {"method": "r²SCAN", "program": "our DFT code", "energy_above_hull_meV_per_atom": 0, "magnetic_order": "none"}, "notes_on_the_results": {"notes": ["By its imaginary polar vibration the perfect crystal would distort at 0 K, and these numbers are for the undistorted form.", "Charges from +1 to −1 were calculated, in a supercell of 60 atoms whose images lie 9.8 Å apart. There, at one mean-value k-point, away from Γ, VASP relaxed 13 defect structures with PBEsol, and then, with r²SCAN, the best at each charge that the defect held. A relaxation stops, often at its first step in the second functional, once it is predicted to gain under 4 meV more in the first or 8 meV in the second, and that gain is counted. One that runs out of steps may have up to 50 meV left. The size correction (after Kumagai and Oba) uses a static permittivity taken as 21 to over 200 by axis. In our DFT code's perturbation theory with r²SCAN a polar vibration is imaginary, at 129i cm⁻¹, so the crystal has no static permittivity of its own, and that vibration is taken as real and very soft. Each of two sites of O had its own search through the charges. The numbers here are for the site O1, on which the defect costs least in r²SCAN, to within 0.05 eV, at a charge of +1.", "VASP then relaxed the perfect cell and two of the defect's structures in HSE06, on the same lattice. The perfect cell's atoms moved by up to 0.02 Å, which gained 0.09 eV, and the defect's structures were given the same moves beforehand. The valence-band top is the perfect cell's highest level, moved by r²SCAN's step from its k-point to the true top. The gap of 3.35 eV is HSE06's by our DFT code on r²SCAN's structure, plus the 0.04 eV by which relaxing widened it at the cell's k-point.", "With r²SCAN, VASP also relaxed the states that are stable or nearly so in a larger supercell, of 130 atoms whose images lie 12.6 Å apart, and corrected them likewise. That changed their energies by +0.06 eV at +1. HSE06 wasn't run in that cell, and its energies at those charges are given the same changes.", "As the Fermi level rises through the gap, the defect's charge goes from +1 to 0. (+1/0) lies 3.01 eV above the valence-band top and 0.34 eV below the conduction-band bottom. No negative state was found to be stable in the gap.", "Counting from the valence-band top, the study from r²SCAN's energies, in HSE06's gap of 3.31 eV on r²SCAN's structure, has (+1/0) shallow, under 0.01 eV from the conduction-band bottom by a hydrogen-like model.", "At a charge of +1, it has 2 Ti at 2.23 to 2.30 Å and 4 Ba at 2.76 to 2.82 Å, where O had 2 Ti at 1.79 to 2.33 Å and 4 Ba at 2.82 Å. At a charge of 0, with one unpaired electron and 80% of the atoms' spin on one Ti, it has 2 Ti at 2.23 to 2.28 Å and 4 Ba at 2.77 to 2.83 Å, where O had 2 Ti at 1.79 to 2.33 Å and 4 Ba at 2.82 Å.", "The defect's own relaxation in HSE06 gained 0.06 eV at +1 and 0.31 eV at 0.", "At a charge of 0 the defect can capture a hole from the valence-band top, which frees 3.01 eV. The atoms then move, by 1.2 amu^½ Å in mass-weighted distance, and give 0.71 eV to phonons, so the emission peaks at 2.30 eV. Of that relaxation, 0.08 eV is the correction for the cell's size, mostly for the ions' polarisation beyond it. The motion and its forces are only those within the cell. By the forces that set off that motion, the phonons' mean energy is 85 meV, and so the Huang–Rhys factor is 8.4. That makes the band 0.58 eV wide at half its height in the cold, and 0.60 eV at 300 K. The two states' parabolas cross 1.9 eV up, which is the classical barrier to capture without light. Any error in HSE06's gap passes into these energies. Stiff modes rule the phonons' mean energy, so the Huang–Rhys factor is a lower bound. In our one test, HSE06 put the emission of C in GaN 0.6 eV too low.", "At a charge of −1 the extra electrons spread widely from each of the search's usual starting structures that settled in PBEsol, whose conduction band lies too low. So two distorted starting structures were relaxed again at a k-point where that band lies 0.16 eV higher. None gave a settled structure with those electrons localised in the gap. A DX centre isn't ruled out.", "The levels on the other site are only for information, and are from r²SCAN's energies in the first supercell, counted from HSE06's valence-band top. On O2 it costs 0.08 eV more in mid-gap, and has (+1/0) shallow, under 0.01 eV from the conduction-band bottom by a hydrogen-like model.", "Another form of this crystal is 2 meV per atom lower, so this one may be unstable to a distortion that this supercell can't hold."]}, "run_times": {"this_property": ["Our DFT code, r²SCAN single point (5 atoms, 128 k-points): 5 s on 4 vCPUs (AMD EPYC).", "Our DFT code, HSE06 single point (5 atoms, 128 k-points): 11 s on 16 vCPUs (AMD EPYC).", "Our DFT code, r²SCAN single point with band energies (5 atoms, 250 k-points, bands at 4 k-points): 5 s on 4 vCPUs (AMD EPYC).", "Our DFT code, r²SCAN DFPT Γ-point phonons, permittivity and Born charges with their ground state (5 atoms, 250 k-points, further k-points of its own for the field's response): 31 s on 4 vCPUs (Intel Xeon).", "pydefect, finite-size charge corrections, 22 runs: 2 to 3 s each on 4 vCPUs (AMD EPYC), summing to 54 s.", "Its runs, timed or not, include those on the perfect crystal, and the semilocal search for the defect's structures."]}}